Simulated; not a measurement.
{"formula": "LaSnF7", "space_group": "P2_1/c", "property": "Mössbauer parameters", "of": {"nucleus": "119Sn"}, "method": {"name": "r²SCAN", "program": "dft", "known_error": "In our tests its isomer shifts missed 27 measured ones by 0.12 mm/s on average, and its splittings were typically a quarter off, and too large for tin(II)."}, "notes": ["The parameters are for atoms at rest. Velocities are for the γ ray of 23.87 keV. The splitting has the sign of eQVzz, for the excited level's tabulated quadrupole moment Q of −132 mb (Stone, IAEA, INDC(NDS)-0833, 2021).", "The isomer shift is against CaSnO₃ or SnO₂, from the density at the nucleus by a straight line that is fitted to the measured shifts of 27 sites. How well it ranks similar crystals hasn't been tested.", "Spin–orbit coupling is left out, which can move the gradients at and beside Sn. In our tests it moved some heavy elements' by next to nothing, and Bi's in Bi₂Se₃ by over half.", "The remaining notes are on the crystal's structure and ground state.", "The gap of a halide in r²SCAN is typically 25 to 35% too narrow, by our tests."], "structure": {"cell": {"a": 9.32, "b": 5.746, "c": 12.536, "beta": 118.23}, "sites": [["La", "4e", 0.1889, 0.2409, 0.2645], ["Sn", "4e", 0.2734, 0.7446, 0.0424], ["F", "4e", 0.0342, 0.7387, 0.9484], ["F", "4e", 0.037, 0.6008, 0.7313], ["F", "4e", 0.2592, 0.5523, 0.1678], ["F", "4e", 0.2697, 0.0219, 0.1335], ["F", "4e", 0.2833, 0.0414, 0.4585], ["F", "4e", 0.2878, 0.5571, 0.4196], ["F", "4e", 0.4876, 0.2344, 0.363]], "relaxed_in": "r²SCAN", "starting_structure": "a calculated one from the Materials Project"}, "values": {"sites": {"Sn": {"isomer_shift_mm_per_s": -0.36, "quadrupole_splitting_mm_per_s": 0.09, "Vzz_1e21_V_per_m2": -1.01, "asymmetry": 0.35, "Vzz_axis": "at 13° to its shortest bond (to F)"}}}, "ground_state": {"method": "r²SCAN", "program": "dft", "energy_above_hull_meV_per_atom": 0, "magnetic_order": "none"}, "notes_on_the_results": {"notes": ["By Löwdin's projections, Sn's valence shell holds 0.70 s and 1.18 p electrons, of which the p orbital along the axis of Vzz holds 0.40 electrons, and the two across it 0.39 each on average. These counts move charge from anions to cations, so they compare only between sites with like neighbours, and to about 0.03 electron. In our tests an imbalance of under 0.2 electron followed the gradient poorly. In a few test crystals an s electron was worth about +3.6 mm/s of shift, and a p electron −0.4."]}, "run_times": {"this_property": ["r²SCAN single point with electric field gradients (36 atoms, 72 k-points): 17 s on 16 vCPUs (AMD EPYC).", "r²SCAN single point (36 atoms, 72 k-points): 23 s on 16 vCPUs (AMD EPYC).", "Together these used 11 vCPU-minutes."]}}